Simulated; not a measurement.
{"formula": "RhPtCu6", "space_group": "P4/mmm", "property": "plasma frequency and Fermi velocity", "method": {"name": "r²SCAN", "program": "The DFT code and BoltzTraP2 26.3.1", "known_error": "In our tests on 28 metals, its plasma frequencies missed the measured ones by 13% in the median and were mostly too high, most of all in the magnets Fe and FeSn, at 1.7 and 2.6 times the measured."}, "notes": ["BoltzTraP2 interpolated the bands from 1240 irreducible k-points. The sums over the Fermi surface are at 300 K, without spin–orbit coupling. The plasma frequency is Drude's, unscreened. All electrons are taken to have one mean free path λ, which isn't calculated. Correlations that make electrons heavier are left out."], "structure": {"cell": {"a": 3.669, "c": 7.318}, "sites": [["Rh", "1a", 0, 0, 0], ["Pt", "1b", 0, 0, 0.5], ["Cu", "1c", 0.5, 0.5, 0], ["Cu", "1d", 0.5, 0.5, 0.5], ["Cu", "4i", 0, 0.5, 0.2477]], "relaxed_in": "r²SCAN", "starting_structure": "a calculated one from the Alexandria database"}, "values": {"plasma_frequency_eV": 5.49, "rms_fermi_velocity_1e5_m_per_s": 4.58, "resistivity_times_mean_free_path_1e-16_ohm_m2": 8.51}, "ground_state": {"method": "r²SCAN", "program": "dft", "energy_above_hull_meV_per_atom": 31, "magnetic_order": "none"}, "notes_on_the_results": {"notes": ["On their own k-mesh, these sums have 0.68 states per eV and atom at the Fermi level.", "The resistivity times λ is 8.75 × 10⁻¹⁶ Ω m² in the ab plane and 8.07 along c, with a harmonic mean of 8.51."]}, "run_times": {"this_property": ["r²SCAN single point with band energies, 2 runs (8 atoms, 432 k-points): 35 s (bands at 90 k-points) and 50 s (bands at 195 k-points) on 4 vCPUs (Intel Xeon).", "r²SCAN single point with band energies, 6 runs (8 atoms, 432 k-points): from 13 s (bands at 620 k-points) to 28 s (bands at 495 k-points) on 16 vCPUs (Intel Xeon), summing to 2.2 min.", "BoltzTraP2, band interpolation and Boltzmann transport, 4 runs (8 atoms, 9 bands): from 14 s (195 irreducible k-points) to 28 s (90 irreducible k-points) on 4 vCPUs (Intel Xeon), summing to 77 s.", "Together these used 47 vCPU-minutes."]}}